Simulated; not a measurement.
{"formula": "RhVO4", "space_group": "I4_1md", "property": "refractive index and optical absorption", "method": {"name": "r²SCAN by independent particles, moved to HSE06's gap, without excitons, local fields, phonons or spin–orbit coupling", "program": "dft"}, "notes": ["The onsets share the error of HSE06's gap. In our tests on 13 compounds of Ru, Rh or Os without moments, to which it gave under 2.3 eV, HSE06's gap was always wider than the measured one, by 0.35 eV on average.", "Coordinates of k are in the reciprocal axes of the conventional cell."], "caution": "Some of these results are doubtful; see the notes after them.", "values": {"refractive_index_at_long_wavelengths": 3.46, "electronic_permittivity": 12.0, "refractive_index_at_589_nm": 5.01, "refractive_index_at_589_nm_by_polarisation": {"across c": 4.75, "along c": 5.49}, "birefringence_at_long_wavelengths": 0.261, "birefringence_at_589_nm": 0.737, "abbe_number": null, "onset_of_direct_absorption_at_1_per_μm_eV": 1.73, "onset_above_band_gap_eV": 0.39, "onset_of_direct_absorption_at_10_per_μm_eV": 1.96, "direct_absorption_at_589_nm_per_μm": 38, "efficiency_of_an_ideal_solar_cell_0.5_μm_thick_by_direct_absorption_percent": 22.4}, "structure": {"cell": {"a": 6.483, "c": 5.781}, "sites": [["Rh", "4a", 0, 0, 0], ["V", "4a", 0, 0, 0.5186], ["O", "8b", 0, 0.3096, 0.5218], ["O", "8b", 0, 0.299, 0.9826]], "relaxed_in": "r²SCAN", "starting_structure": "a calculated one from the Alexandria database"}, "ground_state": {"method": "r²SCAN", "program": "dft", "energy_above_hull_meV_per_atom": 24, "magnetic_order": "none"}, "notes_on_the_results": {"notes": ["The shift to HSE06's gap, of 0.99 eV, is probably set by d or f levels. It would then be false for the other transitions, and this spectrum far from the real one.", "Every transition is moved up by 0.99 eV, which makes the least direct gap 1.38 eV, as in HSE06. The band gap in HSE06 is 1.34 eV, and without phonons nothing is absorbed between the two.", "The transition across r²SCAN's least direct gap, at a point near k = (0, 0, 0.7), is forbidden or nearly so: its Kane energy 2|p|²/m is under 0.01 eV. No transition at that point up to 3.0 eV higher has a mean Kane energy of 1 eV.", "Direct absorption that is under 1 per μm, but can still matter in a thick piece, begins at the least direct gap of 1.38 eV.", "Some polarisation reaches 1 per μm at 1.69 eV, and at 1.91 eV all of them do, a spread of 0.22 eV. By axis, it is first reached at 1.69 eV across c and 1.91 eV along c.", "Up to 8 eV, the mean ε₂, smoothed, has peaks of 18 at 2.2 eV, 8.8 at 4.9 eV and 9.0 at 6.9 eV.", "Light of 589 nm lies above the direct gap, so the index there is the real part of a complex one, which we haven't tested and which can change fast with the wavelength. The mean index doesn't rise from 656 nm to 486, where it is 4.89 and 3.81, so it has no Abbe number.", "Sunlight (AM1.5G) offers 35.0 mA/cm² above the band gap of 1.34 eV, of which a film 500 nm thick on a mirror, with no reflection at its front, absorbs 23.5. With only the radiative loss of a perfect absorber with that gap, a film's efficiency would be 22.4%. That is as uncertain as the absorption near the edge.", "The shift exceeds the gap that it corrects, so the strength of the absorption near the edge is uncertain.", "The remaining notes are on the crystal's structure and ground state.", "The crystal lies 24 meV per atom above another structure of this formula, one from our own calculations in space group Cmcm.", "In r²SCAN, a gap as narrow as this crystal's is often half the real one, or less."], "on_the_method": {"known_error": "In our test on pyrite, in which so large a shift was set by d levels, this method put the edge of absorption over 1 eV too high."}}, "run_times": {"this_property": ["HSE06 single point with band energies (12 atoms, 5×5×5 k-mesh, bands at 7 k-points): 27 s on 16 vCPUs (AMD EPYC).", "r²SCAN single point with independent-particle optics, 2 runs (12 atoms, 256 k-points): 22 s (1 k-point for the optics, 35 empty bands) and 1.9 min (50 empty bands) on 4 vCPUs (AMD EPYC).", "Together these used 16 vCPU-minutes."]}}